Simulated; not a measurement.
{"formula": "K2CrO4", "space_group": "Pnma", "property": "the optical frequencies, with the atoms that move in each", "method": {"name": "lattice dynamics at Γ, starting from the crystal as relaxed in optB86b-vdW", "program": "VASP 6.6.1", "run_in": "optB86b-vdW", "as_run": ["VASP calculated the vibrations at Γ from displacements in optB86b-vdW, for the relaxed crystal."], "in_general": "The harmonic frequencies at the zone centre of the primitive cell are calculated in the ground state's own method and magnetic order, for a metal or an insulator. They leave out the longitudinal shift, anharmonicity and the rest of the zone, so they can't show that a crystal is stable. Against 15 or more crystals' measurements, r²SCAN's and HSE06's highest frequency was typically 2 or 3% off, more if soft. Our DFT code gives the force constants, or VASP the forces on displaced atoms, from which our own scripts take them. The scripts impose the crystal's symmetry and the acoustic sum rule, and find the modes."}, "notes": ["VASP calculated the vibrations at Γ from displacements in optB86b-vdW, for the relaxed crystal."], "values": {"lowest_optical_vibration_at_Γ_in_cm⁻¹": 35, "highest_vibration_at_Γ_without_the_longitudinal_shift_in_cm⁻¹": 951}, "structure": {"cell": {"a": 7.631, "b": 5.84, "c": 10.322}, "sites": [["K", "4c", 0.0155, 0.25, 0.1962], ["K", "4c", 0.3368, 0.25, 0.9129], ["Cr", "4c", 0.2694, 0.25, 0.5776], ["O", "4c", 0.2012, 0.25, 0.4253], ["O", "4c", 0.4853, 0.25, 0.5838], ["O", "8d", 0.1917, 0.0194, 0.6504]], "relaxed_in": "optB86b-vdW", "starting_structure": "a measured one from the Crystallography Open Database"}, "notes_on_the_results": {"notes": ["Optical vibrations at Γ in cm⁻¹, each with the element that has the largest share of its kinetic energy: 35 (56% O), 42 (58% O), 47 (85% O), 55 (57% O), 58 (92% O), 60 (37% K), 62 (62% O), 69 (61% O), 73 (56% K), 82 (58% O), 87 (36% O), 88 (81% K), 89 (40% O), 96 (78% K), 96 (80% O), 96 (44% O), 98 (65% K), 98 (78% K), 108 (66% K), 111 (59% O), 113 (51% K), 114 (72% K), 115 (50% K), 117 (48% O), 117 (90% O), 121 (65% K), 123 (54% O), 124 (70% K), 125 (72% O), 127 (76% O), 136 (52% K), 138 (93% K), 140 (61% K), 142 (52% K), 145 (62% K), 147 (68% K), 147 (75% K), 148 (57% K), 159 (73% K), 161 (80% K), 164 (87% K), 169 (65% K), 176 (61% K), 181 (78% K), 182 (88% K), 340 (100% O), 343 (99% O), 346 (100% O), 346 (99% O), 348 (99% O), 350 (100% O), 352 (99% O), 358 (100% O), 382 (76% O), 385 (76% O), 386 (77% O), 386 (75% O), 388 (78% O), 389 (77% O), 389 (78% O), 394 (78% O), 400 (78% O), 402 (80% O), 403 (80% O), 405 (78% O), 882 (90% O), 882 (97% O), 883 (99% O), 883 (99% O), 892 (76% O), 900 (66% O), 900 (66% O), 900 (66% O), 901 (66% O), 903 (70% O), 905 (68% O), 906 (67% O), 922 (66% O), 924 (68% O), 937 (67% O), 951 (69% O). In a polar crystal these are the transverse frequencies.", "Each element's frequency in cm⁻¹, if one of its atoms moved in every primitive cell, all in step, with the other atoms held, as a root mean square over sites and directions: K 128, Cr 561 and O 508. The root mean square of all the frequencies at Γ, with the three acoustic ones as zero, is 444 cm⁻¹."]}, "run_times": {"this_calculation": ["VASP, optB86b-vdW forces in one displaced cell for Γ phonons, 26 runs (28 atoms, 36 k-points): 6.1 to 14 min each on 16 vCPUs, summing to 3.4 h."]}}